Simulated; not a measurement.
{"formula": "Pd8PtSb2", "space_group": "C2/m", "property": "orbital make-up of the electronic states", "method": {"name": "r²SCAN, with Löwdin's projections of the states", "program": "our DFT code", "known_error": "In our tests on 61 crystals, our DFT code and VASP agreed within 0.05 eV on a centre and 1 point on a share nine times in ten, but another choice of orbitals often changes a share by 10 to 60% of itself, and typically moves a centre by 0.1 eV, or by 0.3 for an early metal's d and 0.7 for a metal's p."}, "notes": ["Our DFT code projects the states on free atoms' orbitals, made orthogonal by Löwdin's method, and our own script averages over energy, so counts and shares are approximate.", "A shell's centre is the mean energy of the middle 80% of its filled states, over all its element's atoms, and its marks are the means around their 10% and 90% points. Its count includes its share of the bonds, so a formally empty shell has one too.", "Energies are from the Fermi level, and states are counted down to −12 eV, or −17 for Sb 5s and Sb 5p. A shell may have gaps between its marks, so its centre is a mean and needn't be a level. Weight in a distant band can pull a mark far out, and the centre too.", "Densities of states are of both spins, and are converged to about 5%, except beside narrow peaks and in dips. Those at the Fermi level are averaged over about 0.1 eV, so beside a steep edge they take in its tail.", "The rest of the states lies in shells that aren't named, such as most elements' outer s, or in no orbital, as between the atoms. Most metals' empty p shells aren't projected on, so their neighbours' counts and shares take in part of that weight.", "These states are calculated without spin–orbit coupling, which would split Pt 5d and Sb 5p."], "values": {"filled_shells": {"Pd 4d": {"electrons_per_atom": 9.3, "centre_eV": -2.83, "lower_mark_eV": -4.9, "upper_mark_eV": -1.0}, "Pt 5d": {"electrons_per_atom": 9.1, "centre_eV": -2.56, "lower_mark_eV": -4.7, "upper_mark_eV": -0.5}, "Sb 5s": {"electrons_per_atom": 1.6, "centre_eV": -10.26, "lower_mark_eV": -11.7, "upper_mark_eV": -2.6}, "Sb 5p": {"electrons_per_atom": 3.1, "centre_eV": -4.72, "lower_mark_eV": -6.4, "upper_mark_eV": -1.3}}, "states_at_the_fermi_level_per_eV_per_atom": 0.6, "mean_states_per_eV_per_atom_in_ranges_from_the_fermi_level": {"−1.5 to 0 eV": 1.22, "−0.3 to 0 eV": 0.67, "0 to 0.3 eV": 0.51, "0 to 1.5 eV": 0.39}, "shares_at_the_fermi_level_percent": {"Pd 4d": 55, "Pt 5d": 17, "Sb 5p": 12, "Sb 5s": 5, "the rest": 11}, "states_at_the_fermi_level_per_eV_per_atom_of_its_element": {"Pd 4d": 0.45, "Pt 5d": 1.12, "Sb 5s": 0.17, "Sb 5p": 0.41}}, "structure": {"cell": {"a": 14.429, "b": 4.072, "c": 6.487, "beta": 110.96}, "sites": [["Pd", "4i", 0.0911, 0, 0.4532], ["Pd", "4i", 0.1732, 0, 0.9196], ["Pd", "4i", 0.348, 0, 0.7832], ["Pd", "4i", 0.4639, 0, 0.256], ["Pt", "2a", 0, 0, 0], ["Sb", "4i", 0.2958, 0, 0.3314]], "relaxed_in": "r²SCAN", "starting_structure": "a calculated one from the Alexandria database"}, "ground_state": {"method": "r²SCAN", "program": "our DFT code", "energy_above_hull_meV_per_atom": 52, "magnetic_order": "none"}, "notes_on_the_results": {"notes": ["Within 1.5 eV of the Fermi level the density of states, per eV and atom and averaged over about 0.1 eV, is highest (1.71) at −1.05 eV. Within 1.5 eV of the Fermi level it is lowest (0.25) at the upper end of that range.", "The remaining notes are on the crystal's structure and ground state.", "Another structure of this formula, one from Alexandria in space group Immm, lies 31 meV per atom below the crystal."]}, "run_times": {"this_property": ["Our DFT code, r²SCAN single point with density of states (11 atoms, 486 k-points, 3,179-point k-mesh for the density of states): 58 s on 16 vCPUs (AMD EPYC)."]}}